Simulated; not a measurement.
{"formula": "PtSnSe", "space_group": "Pca2_1", "property": "Pockels effect", "method": {"name": "r²SCAN perturbation theory for χ⁽²⁾, the Raman tensors, the Born charges and the vibrations at Γ, in a clamped cell at 0 K and at low optical frequency", "program": "The DFT code, with our own scripts for combining those by Veithen, Gonze and Ghosez's formula", "known_error": "The error of these figures isn't known, since our tests against measurement counted no such run."}, "notes": ["A direction in square brackets is a lattice vector's.", "Where a cation has a lone pair, as Pb, Bi and Sn can, r²SCAN can greatly overstate the polar distortion, as it did in PbTiO₃ and Sn₂P₂S₆.", "The values leave out spin–orbit coupling."], "caution": "Some of these results are doubtful; see the notes after them.", "values": {"largest_r_pm_per_V": null, "largest_n3r_pm_per_V": null, "largest_n3r_over_the_permittivity_along_the_field_pm_per_V": null}, "structure": {"cell": {"a": 6.319, "b": 6.335, "c": 6.297}, "sites": [["Pt", "4a", 0.0009, 0.2457, 0], ["Sn", "4a", 0.1207, 0.6276, 0.1201], ["Se", "4a", 0.1223, 0.1286, 0.3783]], "relaxed_in": "r²SCAN", "starting_structure": "a calculated one from the Materials Cloud three-dimensional crystals database, as copied in the data set Massive Atomic Diversity"}, "ground_state": {"method": "r²SCAN", "program": "dft", "energy_above_hull_meV_per_atom": 0, "magnetic_order": "none"}, "notes_on_the_results": {"notes": ["This run failed a check, so its figures are only in these notes, as calculated, and aren't given as values. In r²SCAN the least direct gap is only 0.69 eV, under our limit of 0.7 eV, below which a response of third order depends strongly on the gap, and may not be converged.", "The electrons' response keeps r²SCAN's own gap, which is about 0.6 eV on its k-mesh, though a mesh can miss the band edges. The cell is clamped, as above its acoustic resonances, so the part that a piezoelectric strain adds is left out.", "r in pm/V, with its electrons' and its ions' parts in brackets, and x, y and z along a, b and c: r₃₃ = −1.75 (−1.96, +0.21), r₂₃ = −1.71 (−0.76, −0.96), r₄₂ = −0.88 (−0.73, −0.15), r₁₃ = −0.26 (−0.10, −0.17), r₅₁ = +0.10 (−0.09, +0.19), and symmetry gives the rest.", "The largest coefficient for any polarisation of the light and direction of the field is 1.95 pm/V, for light polarised along [011] and a field at θ = 27° from z and φ = 90° from x. The clamped permittivity along that field is 28.2.", "Of that coefficient, taken as positive, the electrons give +1.54 pm/V and the ions +0.40. The ions' largest parts come from the vibrations at 143 cm⁻¹ (−0.43 pm/V, with its kinetic energy 62% on Pt, 24% on Sn and 15% on Se), 82 cm⁻¹ (+0.43 pm/V, with 50% on Pt, 37% on Sn and 12% on Se) and 196 cm⁻¹ (+0.23 pm/V, with 55% on Se, 27% on Sn and 17% on Pt).", "The electrons' refractive index n at low frequency is 4.496 for light polarised along a, 4.491 along b and 4.573 along c. A field E changes the refractive index n by −n³rE/2.", "The product n³r reaches 182 pm/V, for about the same light and field as r.", "The ratio of n³r to the clamped permittivity along the field reaches 6.47 pm/V, for about the same light and field as r.", "The remaining notes are on the crystal's structure and ground state.", "In r²SCAN, a gap as narrow as this crystal's is often half the real one, or less."]}, "run_times": {"this_property": ["r²SCAN DFPT Raman tensors and χ⁽²⁾ with their ground state (12 atoms, 4×4×4 k-mesh, 9×9×9 k-mesh for the density and further k-points of its own for the field's response): 57 min on 16 vCPUs (AMD EPYC).", "r²SCAN DFPT Γ-point phonons, permittivity and Born charges with their ground state (12 atoms, 150 k-points, 576-point k-mesh for the density and further k-points of its own for the field's response): 5.6 min on 16 vCPUs (AMD EPYC).", "Together these used 17 vCPU-hours."]}}